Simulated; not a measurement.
{"formula": "CuFeSe2", "space_group": "P-42m", "property": "altermagnetism and spin splitting", "method": {"name": "r²SCAN", "program": "dft", "known_error": "Its classing of a given order agreed with a second analysis for all 137 antiferromagnets in our tests, so it is as sure as the calculated order and structure."}, "notes": ["The remaining notes are on the crystal's structure and ground state.", "A real form can lie above another if it is made at high pressure or temperature. DFT can also misrank two forms, as r²SCAN puts rutile above anatase, and hcp Co above bcc.", "r²SCAN's large moments can open a gap in a chalcogenide or pnictide of Fe, Co or Ni that is really a metal, as FeSe is, though a real gap may also be over twice as wide.", "r²SCAN can choose the wrong magnetic order, or give one to a crystal that really has none."], "caution": "The crystal's structure or ground state is in some doubt; see the notes after the results.", "structure": {"cell": {"a": 5.53, "c": 5.45}, "sites": [["Cu", "1a", 0, 0, 0], ["Cu", "1c", 0, 0, 0.5], ["Fe", "2e", 0.5, 0, 0], ["Se", "4n", 0.2599, 0.2599, 0.2549]], "relaxed_in": "r²SCAN", "starting_structure": "a measured one from the Crystallography Open Database"}, "values": {"is_altermagnet": false, "largest_spin_moment_within_a_sphere_μB": 3.38, "best_other_order_less_best_altermagnet_meV_per_magnetic_atom": -27}, "ground_state": {"method": "r²SCAN", "program": "dft", "energy_above_hull_meV_per_atom": 25, "magnetic_order": "antiferromagnetic"}, "notes_on_the_results": {"notes": ["In the calculated order, spins are opposed in all of the Fe–Fe pairs at 3.91 Å and in all at 5.45 Å. The real crystal's pattern can be another.", "It isn't an altermagnet, since a translation takes one spin's atoms to the other's, which makes the two spins' bands the same at every k-point. Of the orders that were searched, the best altermagnet lies 27 meV per Fe higher. That compares the best order of each sort on the structure and k-points of the search's rougher runs, and so leaves out what each gains by relaxing.", "The remaining notes are on the crystal's structure and ground state.", "The crystal's relaxation began in space group P-42c with 16 atoms in the primitive cell, and ended within 0.03 Å of the higher symmetry of space group P-42m.", "The crystal lies 25 meV per atom above another structure of this formula, one from our own calculations in space group P-42m too but with its atoms arranged differently."]}}